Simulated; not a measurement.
{"material": "amorphous Hf₆₄Ti₃₆ oxide", "nominal_atomic_percent": {"Hf": 21.33, "O": 66.67, "Ti": 12.0}, "how_its_cells_were_made": "The learned potential PET-MAD-S 1.6 cooled 6 melts of about 100 atoms (starting temperature 4100 to 4300 K) at 90 to 95 K/ps, with its pressure corrected to DFT's, to 45% of their starting temperature, and then to 300 K in a few ps. VASP, in r²SCAN+rVV10 without spin, then relaxed each glass's atoms and volume at 0 K. Springs kept the hot anions from pairing. So fast a quench leaves more disorder than a real glass has, and the composition may really crystallise or unmix.", "cell": "Number 3 of 6. One cell's values scatter about the glass's.", "atoms_in_the_cell": {"Hf": 22, "O": 68, "Ti": 12}, "structure": {"method": "A learned potential's quench, last relaxed in r²SCAN+rVV10 by our DFT code.", "cubic_cell_side_angstrom": 10.511, "positions_angstrom": {"Hf": [[0.43, 6.07, 7.83], [3.54, 6.43, 7.72], [10.4, 5.18, 0.45], [7.58, 1.28, 5.84], [1.5, 2.36, 2.75], [5.63, 4.11, 7.03], [8.67, 3.58, 8.3], [6.2, 0.97, 1.53], [3.49, 1.63, 7.69], [2.07, 9.09, 6.58], [8.79, 3.56, 3.04], [5.38, 9.34, 6.6], [9.68, 1.83, 0.46], [3.43, 5.45, 1.78], [8.98, 8.73, 0.03], [7.43, 6.52, 8.29], [6.68, 5.42, 0.77], [4.66, 6.47, 4.58], [1.92, 4.08, 5.89], [1.68, 7.73, 0.19], [8.68, 8.8, 6.5], [5.02, 8.53, 10.27]], "O": [[2.01, 8.75, 1.98], [7.87, 7.86, 4.12], [4.28, 4.65, 3.42], [9.3, 1.93, 6.92], [7.34, 10.29, 7.35], [6.04, 4.96, 5.15], [7.28, 4.53, 9.67], [0.0, 6.49, 3.64], [8.68, 10.3, 5.02], [8.67, 5.33, 1.58], [4.96, 9.44, 1.85], [10.08, 3.53, 9.79], [4.58, 8.39, 8.38], [9.49, 6.96, 6.48], [5.4, 5.82, 8.08], [7.58, 2.74, 4.48], [4.82, 4.58, 0.52], [5.02, 0.41, 8.1], [7.59, 4.87, 7.12], [5.87, 2.1, 10.28], [6.84, 2.45, 7.47], [3.02, 6.78, 3.5], [6.57, 10.09, 10.32], [6.73, 4.13, 2.42], [9.18, 10.43, 1.03], [2.61, 2.79, 4.38], [5.61, 6.75, 2.53], [3.09, 9.57, 10.41], [8.26, 1.74, 9.45], [5.79, 0.47, 5.35], [10.46, 3.42, 1.72], [1.52, 6.01, 1.6], [0.49, 9.21, 9.99], [7.22, 10.24, 2.81], [8.0, 2.15, 1.64], [1.84, 7.67, 8.0], [2.71, 3.5, 1.44], [9.28, 5.78, 9.02], [8.62, 8.33, 8.61], [6.51, 7.13, 10.08], [10.11, 7.29, 0.83], [4.44, 2.61, 6.02], [0.04, 9.79, 6.83], [10.02, 8.79, 2.99], [3.69, 7.04, 0.28], [0.16, 3.84, 4.36], [3.47, 0.01, 5.98], [10.2, 4.37, 6.91], [7.78, 7.93, 1.58], [5.4, 8.46, 4.56], [1.22, 6.02, 9.71], [2.74, 1.86, 9.6], [2.79, 0.6, 3.34], [8.48, 5.36, 4.06], [3.74, 7.76, 6.16], [0.1, 1.08, 9.2], [6.82, 7.84, 6.76], [4.15, 1.23, 1.13], [5.26, 1.89, 3.29], [1.2, 5.98, 5.72], [2.1, 0.04, 8.04], [4.39, 3.29, 8.55], [1.63, 2.25, 6.84], [2.16, 4.9, 7.81], [1.48, 8.82, 4.75], [1.29, 1.01, 1.1], [10.13, 1.4, 3.2], [3.78, 5.2, 6.06]], "Ti": [[8.91, 7.02, 2.84], [6.67, 0.97, 8.94], [9.91, 5.4, 5.2], [5.79, 3.68, 3.82], [4.07, 1.31, 4.66], [1.39, 7.7, 3.42], [0.29, 1.05, 7.39], [6.42, 8.43, 3.04], [1.65, 0.24, 9.91], [9.15, 10.34, 3.09], [3.26, 10.22, 1.81], [4.1, 2.84, 10.47]]}}, "density": {"method": "The volume that VASP's r²SCAN+rVV10 gave after the learned potential's quench.", "known_error": "It was 4% from the measured density (root mean square) in 45 oxide glasses and dense films.", "g_per_cm3": 7.99}, "thermal_conductivity": {"method": "Calculated by the harmonic theory of Allen and Feldman, in r²SCAN+rVV10 without spin, by our plane-wave PAW DFT code. That relaxed the cell's atoms again at its volume, to 0.003 eV/Å, and found its force constants by perturbation theory, at 500 eV and Γ. They were interpolated to 4×4×4 wavevectors, with the long-ranged forces of the Born charges. A mode's diffusivity sums its couplings to the others by the heat flux, and we gave that sum's delta function a Gaussian's standard deviation of 1.2 meV, which is four spacings of the lower half of the modes. The modes have Bose–Einstein statistics, and the structure is frozen at every temperature. Anharmonicity, the long free paths of sound waves, any electrons' heat and a film's interfaces are left out.", "known_error": "It usually reads low, and it failed its check on films. For about 55 bulk oxide glasses at room temperature, it gave a median 0.8 of the measured value, and 0.65 to 1.1 for eight in ten. About a quarter of those were measured as diffusivities, which we multiplied by our own heat capacities. For 19 oxide and nitride films the median was 0.8 too, but that range was 0.5 to 1.6, and it predicted the changes between one laboratory's films no better than assuming none. In–Zn and In–Ga–Zn oxides read 0.45 to 0.75, and no oxide of Hf or Zr could be checked. Other temperatures are nearly unchecked, and the cold values can be much lower still, as Si₃N₄'s was at 100 K.", "at_300_k_w_per_m_k": 0.934, "along_x_y_and_z_at_300_k_w_per_m_k": [0.923, 0.949, 0.931], "by_temperature_w_per_m_k": {"100 K": 0.404, "150 K": 0.594, "200 K": 0.744, "250 K": 0.854, "300 K": 0.934, "400 K": 1.04, "500 K": 1.09, "600 K": 1.13}}, "dielectric_response": {"method": "Perturbation theory in r²SCAN+rVV10 by our DFT code, on a shifted 2×2×2 mesh, with the ions' part from the harmonic modes at Γ. One soft mode can dominate that part in a cell.", "known_error": "These weren't themselves checked against measurements. In 356 oxide cells both constants were a median 2% above those of a method in VASP, whose static constant erred by about 25% against measured oxides. That one was 1.6 to 1.8 times too high for five of nine films with much La or Zr, and only 0.4 to 0.6 of the four highest measured constants, those of Nb₂O₅, SrTa₂O₆, LaLuO₃ and a bismuth borate.", "electronic_dielectric_constant": 5.03, "static_dielectric_constant": 26.8, "mean_born_charges_e": {"Hf": 5.2, "O": -2.58, "Ti": 5.1}}, "run_times": ["r²SCAN+rVV10 relaxation, perturbation theory with a field and Allen–Feldman sums in our DFT code (102 atoms): 696 s on 16 vCPUs (AMD EPYC)."]}